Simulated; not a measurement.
{"formula": "YNiSi3", "space_group": "Cmmm", "property": "sound speeds, the Debye temperature, and rough estimates of the thermal conductivity", "method": {"name": "Christoffel's equation for sound, starting from the crystal as relaxed in LAK", "program": "VASP 6.6.1", "in_general": "The elastic constants, from strained cells in the ground state's own method, give the speeds and the Debye temperature. Cahill's model gives the conductivity of a glass, and Slack's formula a rough one for the crystal, with no scattering calculated and the anharmonicity guessed from Poisson's ratio. In our test on 51 measured crystals, with r²SCAN's elastic constants, Slack's was typically off by a factor of 2.6, either way. The ground state's own program gives the stresses. Our own scripts fit the elastic constants to them, and apply the published formulas."}, "values": {"longitudinal_sound_speed_of_a_polycrystal_in_km/s": null, "shear_sound_speed_of_a_polycrystal_in_km/s": null, "Debye_mean_of_the_sound_speeds_in_km/s": null, "highest_sound_speed_in_any_direction_in_km/s": null, "lowest_sound_speed_in_any_direction_in_km/s": null, "acoustic_impedance_of_a_polycrystal_in_MRayl": null, "Debye_temperature_from_the_elastic_constants_in_K": null, "least_lattice_thermal_conductivity_at_300_K_by_Cahill's_model_in_W/(m_K)": null, "lattice_thermal_conductivity_at_300_K_by_Slack's_formula_in_W/(m_K)": null}, "structure": {"cell": {"a": 3.94, "b": 21.064, "c": 3.978}, "sites": [["Y", "4i", 0, 0.1688, 0], ["Ni", "4j", 0, 0.3903, 0.5], ["Si", "4i", 0, 0.4443, 0], ["Si", "4j", 0, 0.0557, 0.5], ["Si", "4j", 0, 0.2818, 0.5]], "relaxed_in": "LAK", "starting_structure": "a calculated one from the Materials Project"}, "notes_on_the_results": {"notes": ["Sound, from the elastic constants by VASP's LAK: not settled, since a strained cell's calculation failed."]}, "run_times": {"this_calculation": ["The learned potential PET-OMat, finite-difference Hessian to precondition DFT's relaxation (10 atoms): 13 s on 4 vCPUs (Intel Xeon).", "VASP, LAK relaxation in a fixed cell for the elastic constants, unfinished (10 atoms, 15×15×15 k-mesh): 5.0 h on 32 vCPUs (AMD EPYC).", "Together these used 160 vCPU-hours."]}}